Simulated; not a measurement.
{"formula": "HfCrB2", "space_group": "Amm2", "property": "Bader charges", "method": {"name": "r²SCAN, with Bader's analysis of the density", "program": "our DFT code", "known_error": "In our tests on over 100 crystals, our DFT code's and VASP's mean charges of an element differed by 0.01 e in the median, and by about 0.3 e at most, in perchlorates, where our DFT code's match a calculation with all the electrons."}, "notes": ["Sites are numbered by element in the order of the structure's list, and are given only where an element's atoms differ by 0.05 e or more.", "A Bader charge is not an oxidation state: in a salt it's usually smaller, and in an alloy it also counts how the atoms share the space.", "Our own script averages the atoms' charges, and gives any maximum of the density on a bond between two like atoms of a non-metal or metalloid to those atoms.", "Electrons between the atoms, as in an electride, count as an atom's unless the density has a maximum there.", "The values leave out spin–orbit coupling.", "The remaining notes are on the crystal's structure and ground state.", "r²SCAN puts the magnetic metals Cr, Fe and Co too low in energy beside many of their compounds, so one that has been made can seem unstable, most of all where that element is among its competing phases."], "caution": "The crystal's structure or ground state is in some doubt; see the notes after the results.", "structure": {"cell": {"a": 3.073, "b": 3.14, "c": 8.7}, "sites": [["Hf", "2a", 0, 0, 0], ["Cr", "2b", 0.5, 0, 0.288], ["B", "2a", 0, 0, 0.7165], ["B", "2b", 0.5, 0, 0.6142]], "relaxed_in": "r²SCAN", "starting_structure": "a guess, made by putting other elements into a known structure and scaling its cell"}, "values": {"mean_charges_e": {"Hf": 1.54, "Cr": 0.52, "B": -1.03}, "charges_of_unlike_sites_e": {"B1": -0.92, "B2": -1.13}, "mean_basin_volumes_Å3": {"Hf": 12.0, "Cr": 10.9, "B": 9.5}}, "ground_state": {"method": "r²SCAN", "program": "our DFT code", "energy_above_hull_meV_per_atom": 227, "magnetic_order": "none"}, "notes_on_the_results": {"notes": ["The remaining notes are on the crystal's structure and ground state.", "The ground state's bands, in r²SCAN, touch or overlap only slightly, and that functional can close a real gap."]}, "run_times": {"this_property": ["Our DFT code, r²SCAN single point with Bader charges (4 atoms, 4,992 k-points): 68 s on 4 vCPUs (AMD EPYC)."]}}